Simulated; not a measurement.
{"formula": "Ba4Ti11O26", "space_group": "P1", "property": "vacancy", "of": {"defect": "Ba vacancy", "site": ["Ba", "1a", 0.4931, 0.9852, 0.9962], "charge": 0}, "method": {"name": "r²SCAN supercell, relaxed in a fixed cell", "program": "dft", "known_error": "In 25 pure metals the vacancy's energy was 0.3 eV from the measured one on average and up to 1.1 eV off, and five vacancies other than O's in compounds with a gap were 0.2 to 1.1 eV too low; no alloy or metallic compound was checked, and of magnetic compounds only two oxides, whose O vacancies were 0.3 and 0.9 eV too high."}, "notes": ["It is in a supercell of 123 atoms that repeats every 11.1 Å.", "In the compound the chemical potential of Ba is at most its element's, and wherever it is lower, the vacancy costs less by as much.", "Only the neutral defect was calculated, though in a crystal with a gap a charged one may cost less.", "An element's sites are numbered in the order in which the structure lists them.", "The remaining notes are on the crystal's structure and ground state.", "In a wide-gap oxide of Ti, V, Nb, Ta, Mo or W, the gap in r²SCAN is typically 0 to 15% below the measured edge of absorption, by our tests."], "caution": "The crystal's structure or ground state is in some doubt; see the notes after the results.", "structure": {"cell": {"a": 7.789, "b": 7.837, "c": 9.935, "alpha": 76.2, "beta": 66.98, "gamma": 75.75}, "sites": [["Ba", "1a", 0, 0, 0], ["Ba", "1a", 0.209, 0.2, 0.4702], ["Ba", "1a", 0.4931, 0.9852, 0.9962], ["Ba", "1a", 0.7141, 0.2058, 0.4574], ["Ti", "1a", 0.1048, 0.3516, 0.1377], ["Ti", "1a", 0.1154, 0.8699, 0.3196], ["Ti", "1a", 0.236, 0.4556, 0.8053], ["Ti", "1a", 0.3656, 0.5852, 0.4659], ["Ti", "1a", 0.4566, 0.7777, 0.6848], ["Ti", "1a", 0.5772, 0.3563, 0.1315], ["Ti", "1a", 0.6135, 0.8746, 0.3278], ["Ti", "1a", 0.7197, 0.4558, 0.8031], ["Ti", "1a", 0.8381, 0.6148, 0.0128], ["Ti", "1a", 0.8631, 0.5858, 0.4669], ["Ti", "1a", 0.9629, 0.7726, 0.6771], ["O", "1a", 0.0705, 0.118, 0.2489], ["O", "1a", 0.0956, 0.5737, 0.9952], ["O", "1a", 0.0962, 0.6366, 0.4788], ["O", "1a", 0.2167, 0.2549, 0.9437], ["O", "1a", 0.2154, 0.8061, 0.1505], ["O", "1a", 0.2335, 0.7109, 0.6659], ["O", "1a", 0.3345, 0.379, 0.6189], ["O", "1a", 0.3398, 0.3243, 0.1497], ["O", "1a", 0.3536, 0.9089, 0.8194], ["O", "1a", 0.3615, 0.8374, 0.3512], ["O", "1a", 0.4626, 0.4457, 0.3235], ["O", "1a", 0.4698, 0.5142, 0.791], ["O", "1a", 0.4959, 0.9585, 0.5196], ["O", "1a", 0.6033, 0.6197, 0.4702], ["O", "1a", 0.6213, 0.1037, 0.2331], ["O", "1a", 0.6118, 0.5734, 0.9952], ["O", "1a", 0.7019, 0.2539, 0.9406], ["O", "1a", 0.7284, 0.7682, 0.1495], ["O", "1a", 0.7326, 0.7105, 0.6682], ["O", "1a", 0.8315, 0.3802, 0.1324], ["O", "1a", 0.8446, 0.3773, 0.6195], ["O", "1a", 0.8567, 0.8306, 0.3556], ["O", "1a", 0.8571, 0.8419, 0.8579], ["O", "1a", 0.9627, 0.5092, 0.8092], ["O", "1a", 0.9794, 0.4521, 0.3226], ["O", "1a", 0.9763, 0.9721, 0.5468]], "relaxed_in": "r²SCAN", "starting_structure": "a calculated one from the Materials Project"}, "values": {"formation_energy_with_its_atom_put_in_its_element_eV": 9.08, "element_as": "bcc Ba (space group Im-3m)", "change_of_net_moment_muB": 0.0}, "ground_state": {"method": "r²SCAN", "program": "dft", "energy_above_hull_meV_per_atom": 23, "magnetic_order": "none"}, "notes_on_the_results": {"notes": ["Of the sites that DFT relaxed, the cheapest is Ba3. With no atom moved, it would take 11.71 eV in a run without spin, and perhaps far less with spin.", "Relaxing moves the nearest atoms: 8 O by 0.02 to 1.18 Å outwards. The distances that shorten by 0.4 Å or more, to under 3.6 Å, are 1 O–Ti from 2.33 to 1.91 Å, 1 O–O from 2.73 to 1.47 Å, 1 O–Ti from 3.66 to 2.71 Å, 1 O–Ti from 4.26 to 3.16 Å, 1 O–O from 3.43 to 2.78 Å, 1 O–O from 3.88 to 2.84 Å and 1 more, which may include new bonds.", "The crystal's gap in r²SCAN is 3.03 eV, and the vacancy leaves no level deep in it, and no free electrons or holes.", "A learned potential (PET-OMat) gave DFT its first guesses, and found no other low minimum by pushing the atoms around this vacancy. From the undistorted crystal, DFT reached the same energy. 12 further starting structures for DFT, on three of the sites, had a new bond between two of the vacancy's anions. Those gave no clearly lower form. Also relaxed: Ba1 from its first guess, 0.02 eV higher (its largest move is O's 1.32 Å and its shortest new contact is O–O at 1.47 Å); Ba3 from a starting structure with bonded anions, 0.10 eV higher (its largest move is O's 1.35 Å, its shortest new contact is O–O at 1.46 Å and its highest filled level lies about 0.3 eV above the valence band); Ba1 from a starting structure with bonded anions, 0.14 eV higher (its largest move is O's 1.34 Å, its shortest new contact is O–O at 1.45 Å and its highest filled level lies about 0.4 eV above the valence band); Ba1 from a starting structure with bonded anions, 0.34 eV higher; Ba2 from its first guess, 0.49 eV higher; Ba4, 0.54 eV higher; Ba2 from a starting structure with bonded anions, 0.69 eV higher; Ba2 from a starting structure with bonded anions, 0.87 eV higher; Ba2 from a starting structure with bonded anions, 1.06 eV higher; Ba2 from a starting structure with bonded anions, 1.20 eV higher; Ba3 from a starting structure with bonded anions, 1.26 eV higher; Ba3 from a starting structure with bonded anions, 1.32 eV higher; and 3 more.", "The remaining notes are on the crystal's structure and ground state.", "Learned potentials relaxed some other structures of this formula and put them higher, and DFT didn't calculate them, so one may still be lower."]}, "run_times": {"this_property": ["The learned potential PET-OMat, relaxations of a supercell with a vacancy (122 atoms, 4 defect positions): 5.0 min on 16 vCPUs (AMD EPYC).", "r²SCAN relaxation in a fixed cell, 25 runs (8 k-points): from 1.7 min (122 atoms, 9 steps) to 11 min (122 atoms, spin-polarised, 11 steps) on 16 vCPUs (Intel Xeon), summing to 1.9 h.", "r²SCAN single point, 56 runs: from 26 s (41 atoms, 24 k-points) to 4.3 min (122 atoms, 8 k-points, spin-polarised) on 16 vCPUs, summing to 2.2 h.", "Together these used 67 vCPU-hours.", "Its runs, timed or not, include those on the perfect crystal, but not any shared ones behind its element's energy."]}}